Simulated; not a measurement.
{"material": "amorphous Al₁O₁.₀₉N₀.₂₇ on SiGe", "family": "amorphous insulators on silicon, germanium and other cubic channels", "design": {"channel": "SiGe", "host": "Al", "guest": null, "share": 0.2, "nitrogen": 0.2}, "what": "one periodic stack of amorphous Al₁O₁.₀₉N₀.₂₇ and SiGe(001), with two interfaces", "formula": "Al64Ge44N20O82Si44", "method": "A stack is periodic, with two abrupt interfaces on SiGe(001), and has no native oxide, interlayer, hydrogen or fixed charge. The insulator has just enough extra anions to take the electrons of the faces' cut bonds. The channel is an unstrained, ordered cell of eight atoms, and not a random alloy. The insulator was melted and quenched between the faces by the learned potential PET-MAD, with every mass set to 25 u, under restraints that keep the channel whole, its back bonds free of anions, the anions apart and the film unpolarised. Then r²SCAN relaxed it for up to about eight steps at one k-point, with the channel's inner planes held, and lined up the two sides by the potentials at their atoms. The insulator's edges are medians over 6 cells of the glass alone, which PET-MAD quenched and r²SCAN relaxed. They are from PBE0 with 1/ε∞ of exact exchange, in one snapshot of PET-MAD's zero-point and 300 K vibrations. The channel's edges are HSE06's at r²SCAN's lattice, with the valence edge raised as spin–orbit coupling raises r²SCAN's. The code is our DFT code, but for the channel's lattice and spin–orbit shift and the glass's ε∞, which are VASP's.", "check_against_measurements": {"summary": "This method failed its check, against internal photoemission from one group on 12 channels and photoemission from seven groups on silicon. Between channels, a change in the insulator's conduction edge over the channel's valence edge was 0.68 eV off (root mean square), where 0.5 was allowed and predicting no change gives 0.70. A change of insulator was 0.69 eV off for electrons, against 0.64, and 0.87 for holes, against 0.92. Without silica, both were about twice as far off as predicting no change. Against internal photoemission, the conduction edges of insulators other than silica lay 0.5 eV too low on silicon, on average, and 0.5 eV too high on germanium. Barriers for holes were 0.7 eV too high on average, and Al₂O₃'s and HfO₂'s on silicon 0.9 to 2.3 eV too high. Nine of the alloy channels weren't compared, SiGe among them. The channel's gap, which the barrier for electrons subtracts, is unchecked, as are the density, the permittivity and the bonds.", "properties": {}}, "caveats": ["The potential feels no long-range field, and it sets where the ions near the interface end up, and so the interface's dipole. Melting eight pairs again in r²SCAN moved their mean barriers by up to 0.7 eV, and the standard errors leave that out.", "A stack has a gap if r²SCAN gives it over 0.3 eV at its one k-point. The others are averaged in, and the mean is unsound if they are the majority.", "By our own rule, a cell is partly crystallised if its cations' strongest Bragg peak is over half a perfect crystal's. Glassy ones have 0.15 to 0.4 of it, and some lie between.", "The hybrid's gaps of these glasses can miss those of real films by about 2 eV either way. Silica's is 9.9 eV against a measured 8.9 (Afanas'ev and Stesmans, 2000)."], "this_stack": {"electron_barrier_ev": 2.859, "hole_barrier_ev": 2.187, "r2scan_gap_at_one_k_point_ev": 0.079}, "mean_of_all_stacks": {"electron_barrier_ev": 2.068, "hole_barrier_ev": 2.974, "percent_with_a_gap": 70.0}, "partly_crystallised": false, "strongest_bragg_peak_of_the_cations": 0.168, "mean_atom_of_the_channel_faces": {"bonds_to_insulator_anions": 1.75, "bonds_to_insulator_cations": 0.125, "bonds_along_the_face": 0.125, "share_with_under_four_bonds": 0.125}, "largest_force_left_ev_angstrom": 0.127, "quench_ps": 13.8, "structure_from_learned_potential": {"lattice_angstrom": [[11.106, 0.0, 0.0], [0.0, 11.106, 0.0], [0.0, 0.0, 32.196]], "sites_fractional": [["Si", 0.9545, 0.9716, 0.4374], ["Ge", 0.2759, 0.2739, 0.4332], ["Si", 0.9905, 0.4584, 0.426], ["Ge", 0.2462, 0.7637, 0.4363], ["Si", 0.5765, 0.0613, 0.4394], ["Ge", 0.7647, 0.278, 0.4269], ["Si", 0.4877, 0.4822, 0.4296], ["Ge", 0.8021, 0.8074, 0.4212], ["Si", 0.1319, 0.366, 0.3835], ["Ge", 0.3979, 0.1248, 0.3944], ["Si", 0.1131, 0.8832, 0.393], ["Ge", 0.3735, 0.6288, 0.3906], ["Si", 0.6227, 0.3828, 0.3837], ["Ge", 0.8831, 0.1272, 0.3895], ["Si", 0.6287, 0.8926, 0.3895], ["Ge", 0.8876, 0.6251, 0.3899], ["Si", 0.0055, 0.2448, 0.3439], ["Ge", 0.2514, 0.0051, 0.35], ["Si", 0.0071, 0.7552, 0.3461], ["Ge", 0.2506, 0.5055, 0.3447], ["Si", 0.5042, 0.2489, 0.3448], ["Ge", 0.7539, 0.0075, 0.3444], ["Si", 0.5045, 0.7541, 0.348], ["Ge", 0.7505, 0.5095, 0.3446], ["Si", 0.1223, 0.125, 0.3018], ["Ge", 0.3778, 0.375, 0.3018], ["Si", 0.1223, 0.625, 0.3018], ["Ge", 0.3778, 0.875, 0.3018], ["Si", 0.6223, 0.125, 0.3018], ["Ge", 0.8778, 0.375, 0.3018], ["Si", 0.6223, 0.625, 0.3018], ["Ge", 0.8778, 0.875, 0.3018], ["Si", 0.0027, 0.0, 0.2587], ["Ge", 0.2472, 0.25, 0.2587], ["Si", 0.0027, 0.5, 0.2587], ["Ge", 0.2472, 0.75, 0.2587], ["Si", 0.5027, 0.0, 0.2587], ["Ge", 0.7472, 0.25, 0.2587], ["Si", 0.5027, 0.5, 0.2587], ["Ge", 0.7472, 0.75, 0.2587], ["Si", 0.1223, 0.375, 0.2156], ["Ge", 0.3778, 0.125, 0.2156], ["Si", 0.1223, 0.875, 0.2156], ["Ge", 0.3778, 0.625, 0.2156], ["Si", 0.6223, 0.375, 0.2156], ["Ge", 0.8778, 0.125, 0.2156], ["Si", 0.6223, 0.875, 0.2156], ["Ge", 0.8778, 0.625, 0.2156], ["Si", 0.0027, 0.25, 0.1725], ["Ge", 0.2472, 0.0, 0.1725], ["Si", 0.0027, 0.75, 0.1725], ["Ge", 0.2472, 0.5, 0.1725], ["Si", 0.5027, 0.25, 0.1725], ["Ge", 0.7472, 0.0, 0.1725], ["Si", 0.5027, 0.75, 0.1725], ["Ge", 0.7472, 0.5, 0.1725], ["Si", 0.1223, 0.125, 0.1294], ["Ge", 0.3778, 0.375, 0.1294], ["Si", 0.1223, 0.625, 0.1294], ["Ge", 0.3778, 0.875, 0.1294], ["Si", 0.6223, 0.125, 0.1294], ["Ge", 0.8778, 0.375, 0.1294], ["Si", 0.6223, 0.625, 0.1294], ["Ge", 0.8778, 0.875, 0.1294], ["Si", 0.0038, 0.0009, 0.0831], ["Ge", 0.2459, 0.2496, 0.084], ["Si", 0.0009, 0.5057, 0.0855], ["Ge", 0.2461, 0.7507, 0.0845], ["Si", 0.5005, 0.0023, 0.0879], ["Ge", 0.7558, 0.2385, 0.0881], ["Si", 0.5033, 0.4987, 0.0872], ["Ge", 0.7457, 0.7529, 0.0841], ["Si", 0.1206, 0.3806, 0.0424], ["Ge", 0.3822, 0.123, 0.0424], ["Si", 0.1209, 0.8747, 0.0379], ["Ge", 0.3864, 0.6272, 0.0439], ["Si", 0.6235, 0.3618, 0.0508], ["Ge", 0.8789, 0.1237, 0.0388], ["Si", 0.6231, 0.8907, 0.0444], ["Ge", 0.8773, 0.6294, 0.04], ["Si", 0.9797, 0.28, 0.9998], ["Ge", 0.2804, 0.9782, 0.9941], ["Si", 0.0192, 0.7302, 0.9939], ["Ge", 0.2384, 0.5244, 0.9992], ["Si", 0.5208, 0.2379, 0.003], ["Ge", 0.7271, 0.0183, 0.9896], ["Si", 0.4915, 0.7747, 0.0045], ["Ge", 0.7552, 0.4702, 0.0066], ["O", 0.83, 0.3813, 0.5403], ["Al", 0.1782, 0.0201, 0.6802], ["Al", 0.2767, 0.6084, 0.8043], ["O", 0.4137, 0.8348, 0.7268], ["N", 0.2257, 0.5372, 0.8556], ["Al", 0.6522, 0.8843, 0.8447], ["Al", 0.6507, 0.94, 0.6253], ["O", 0.5734, 0.5424, 0.463], ["O", 0.0529, 0.3545, 0.5341], ["O", 0.3499, 0.0124, 0.7754], ["O", 0.5702, 0.7229, 0.9676], ["O", 0.6616, 0.3006, 0.6754], ["O", 0.9688, 0.8451, 0.7797], ["Al", 0.9359, 0.4302, 0.5033], ["Al", 0.499, 0.4936, 0.8374], ["Al", 0.039, 0.2896, 0.6639], ["Al", 0.4327, 0.1089, 0.6414], ["Al", 0.7318, 0.3824, 0.7981], ["O", 0.5932, 0.7799, 0.4967], ["Al", 0.3356, 0.8359, 0.6279], ["Al", 0.1931, 0.2709, 0.5317], ["N", 0.4029, 0.3665, 0.8175], ["O", 0.3855, 0.3889, 0.4458], ["Al", 0.8596, 0.8533, 0.8198], ["N", 0.5521, 0.0031, 0.4871], ["N", 0.8816, 0.3762, 0.4507], ["Al", 0.681, 0.4214, 0.5581], ["Al", 0.1184, 0.2005, 0.7882], ["O", 0.8052, 0.5299, 0.6755], ["Al", 0.3238, 0.2899, 0.6743], ["N", 0.1423, 0.9206, 0.7267], ["O", 0.5185, 0.4417, 0.5819], ["O", 0.909, 0.3035, 0.6965], ["O", 0.9337, 0.6346, 0.8741], ["Al", 0.2546, 0.3723, 0.848], ["O", 0.0014, 0.9426, 0.5751], ["Al", 0.2918, 0.7322, 0.5338], ["O", 0.3817, 0.8515, 0.439], ["O", 0.5226, 0.8706, 0.8114], ["N", 0.3154, 0.1148, 0.6836], ["N", 0.0513, 0.1094, 0.6514], ["Al", 0.4137, 0.9842, 0.8243], ["O", 0.17, 0.7523, 0.9044], ["Al", 0.9066, 0.0096, 0.6643], ["O", 0.2592, 0.2196, 0.765], ["Al", 0.0286, 0.5104, 0.8461], ["Al", 0.6739, 0.8993, 0.5253], ["Al", 0.77, 0.1472, 0.8238], ["O", 0.6496, 0.2534, 0.8304], ["N", 0.4318, 0.2714, 0.6277], ["N", 0.2723, 0.2765, 0.8975], ["O", 0.9634, 0.888, 0.8661], ["Al", 0.0892, 0.6166, 0.5039], ["Al", 0.9146, 0.8372, 0.6072], ["O", 0.4568, 0.7446, 0.6478], ["Al", 0.0728, 0.7211, 0.7718], ["Al", 0.8047, 0.3706, 0.6581], ["Al", 0.2868, 0.8761, 0.7523], ["O", 0.715, 0.3864, 0.6106], ["Al", 0.2831, 0.0997, 0.889], ["N", 0.7302, 0.7407, 0.8217], ["O", 0.2857, 0.9949, 0.9366], ["O", 0.0247, 0.3853, 0.8904], ["O", 0.9603, 0.0073, 0.4855], ["Al", 0.5014, 0.2675, 0.8509], ["O", 0.0582, 0.2347, 0.9611], ["Al", 0.5279, 0.7821, 0.6979], ["O", 0.7603, 0.3659, 0.9061], ["O", 0.0748, 0.056, 0.8118], ["Al", 0.5627, 0.7318, 0.9142], ["N", 0.8135, 0.0619, 0.7068], ["Al", 0.3818, 0.1378, 0.7371], ["O", 0.7427, 0.0488, 0.5313], ["Al", 0.2987, 0.8535, 0.9059], ["O", 0.3019, 0.9468, 0.8618], ["Al", 0.5625, 0.6269, 0.5094], ["Al", 0.7703, 0.5999, 0.8521], ["N", 0.6646, 0.1787, 0.4562], ["O", 0.4326, 0.1216, 0.8554], ["O", 0.8915, 0.1779, 0.8613], ["O", 0.434, 0.3088, 0.9719], ["O", 0.6897, 0.5786, 0.5391], ["Al", 0.4623, 0.8676, 0.4839], ["O", 0.4471, 0.6269, 0.8105], ["N", 0.1873, 0.7367, 0.4868], ["O", 0.3062, 0.6044, 0.6894], ["O", 0.5879, 0.0732, 0.6469], ["O", 0.3706, 0.8784, 0.5285], ["Al", 0.1851, 0.6213, 0.6027], ["O", 0.1238, 0.326, 0.8202], ["O", 0.661, 0.6137, 0.896], ["O", 0.6159, 0.1428, 0.984], ["Al", 0.8758, 0.1918, 0.7332], ["O", 0.6033, 0.2962, 0.5348], ["O", 0.5491, 0.515, 0.6669], ["Al", 0.0362, 0.9866, 0.7627], ["O", 0.1659, 0.5875, 0.5503], ["Al", 0.825, 0.6685, 0.5468], ["Al", 0.1895, 0.531, 0.7113], ["Al", 0.6534, 0.0424, 0.6989], ["Al", 0.447, 0.9783, 0.5612], ["O", 0.9714, 0.8584, 0.6606], ["O", 0.654, 0.5038, 0.8263], ["N", 0.8798, 0.6803, 0.5991], ["O", 0.8181, 0.24, 0.7813], ["O", 0.4819, 0.1271, 0.5522], ["N", 0.9576, 0.389, 0.6247], ["Al", 0.377, 0.4993, 0.5611], ["O", 0.5959, 0.8704, 0.8939], ["Al", 0.266, 0.618, 0.9028], ["N", 0.7667, 0.9879, 0.8245], ["Al", 0.0048, 0.7615, 0.8988], ["Al", 0.0657, 0.0866, 0.5927], ["O", 0.8766, 0.3764, 0.9873], ["N", 0.4123, 0.6238, 0.5286], ["Al", 0.6445, 0.4604, 0.9166], ["O", 0.6049, 0.679, 0.7334], ["Al", 0.6658, 0.5369, 0.7092], ["O", 0.0492, 0.5986, 0.8018], ["Al", 0.5767, 0.7181, 0.79], ["O", 0.319, 0.5354, 0.6119], ["O", 0.3739, 0.8471, 0.986], ["O", 0.185, 0.1556, 0.5684], ["Al", 0.927, 0.5649, 0.6354], ["Al", 0.8792, 0.3352, 0.8763], ["O", 0.6438, 0.4868, 0.9696], ["O", 0.209, 0.8732, 0.6559], ["Al", 0.5693, 0.377, 0.6353], ["N", 0.5033, 0.4076, 0.8902], ["O", 0.2522, 0.4983, 0.7622], ["Al", 0.9407, 0.3165, 0.573], ["O", 0.2914, 0.5056, 0.9443], ["O", 0.8071, 0.956, 0.6215], ["O", 0.088, 0.6622, 0.7208], ["O", 0.3282, 0.3521, 0.5456], ["Al", 0.3381, 0.3621, 0.7654], ["O", 0.21, 0.2298, 0.479], ["O", 0.6352, 0.8841, 0.6794], ["Al", 0.1102, 0.2625, 0.9112], ["O", 0.9655, 0.7817, 0.9514], ["O", 0.0247, 0.1454, 0.7464], ["O", 0.9324, 0.5942, 0.5141], ["O", 0.5558, 0.128, 0.7323], ["O", 0.812, 0.8253, 0.5332], ["O", 0.0815, 0.6332, 0.6442], ["O", 0.1242, 0.6306, 0.9839], ["O", 0.866, 0.4437, 0.8331], ["O", 0.0722, 0.4991, 0.4659], ["O", 0.9377, 0.157, 0.568], ["Al", 0.6213, 0.1479, 0.5148], ["Al", 0.0975, 0.7792, 0.6812], ["Al", 0.8992, 0.0189, 0.5374], ["O", 0.2594, 0.7591, 0.5888], ["Al", 0.4606, 0.2811, 0.5674], ["Al", 0.5828, 0.2961, 0.7233], ["O", 0.3952, 0.721, 0.9042], ["O", 0.3869, 0.9783, 0.6118], ["O", 0.5899, 0.9062, 0.5749], ["O", 0.2299, 0.7554, 0.7859], ["Al", 0.3799, 0.3725, 0.9267], ["N", 0.4197, 0.3158, 0.72], ["Al", 0.9969, 0.0496, 0.8602], ["N", 0.6657, 0.4181, 0.7481], ["O", 0.1147, 0.1104, 0.8902], ["O", 0.1757, 0.3698, 0.6837], ["Al", 0.4135, 0.5887, 0.6527]]}, "structure_after_r2scan": {"lattice_angstrom": [[11.106, 0.0, 0.0], [0.0, 11.106, 0.0], [0.0, 0.0, 32.196]], "sites_fractional": [["Si", 0.9519, 0.9699, 0.4375], ["Ge", 0.2709, 0.2699, 0.4335], ["Si", 0.9857, 0.4551, 0.4258], ["Ge", 0.2399, 0.7608, 0.4359], ["Si", 0.5711, 0.0558, 0.4387], ["Ge", 0.7578, 0.2749, 0.4272], ["Si", 0.484, 0.4758, 0.4304], ["Ge", 0.8035, 0.8057, 0.4208], ["Si", 0.1296, 0.3637, 0.3841], ["Ge", 0.3947, 0.1228, 0.3949], ["Si", 0.1099, 0.8834, 0.3917], ["Ge", 0.3714, 0.6243, 0.39], ["Si", 0.6184, 0.381, 0.3828], ["Ge", 0.882, 0.1258, 0.3891], ["Si", 0.6284, 0.8868, 0.3896], ["Ge", 0.8841, 0.6213, 0.3905], ["Si", 0.0044, 0.2444, 0.344], ["Ge", 0.2509, 0.004, 0.3497], ["Si", 0.0037, 0.7527, 0.3459], ["Ge", 0.248, 0.5019, 0.3446], ["Si", 0.5006, 0.2466, 0.3449], ["Ge", 0.7526, 0.0048, 0.3444], ["Si", 0.5024, 0.7516, 0.348], ["Ge", 0.7489, 0.507, 0.3447], ["Si", 0.1223, 0.125, 0.3018], ["Ge", 0.3778, 0.375, 0.3018], ["Si", 0.1223, 0.625, 0.3018], ["Ge", 0.3778, 0.875, 0.3018], ["Si", 0.6223, 0.125, 0.3018], ["Ge", 0.8778, 0.375, 0.3018], ["Si", 0.6223, 0.625, 0.3018], ["Ge", 0.8778, 0.875, 0.3018], ["Si", 0.0027, 0.0, 0.2587], ["Ge", 0.2472, 0.25, 0.2587], ["Si", 0.0027, 0.5, 0.2587], ["Ge", 0.2472, 0.75, 0.2587], ["Si", 0.5027, 0.0, 0.2587], ["Ge", 0.7472, 0.25, 0.2587], ["Si", 0.5027, 0.5, 0.2587], ["Ge", 0.7472, 0.75, 0.2587], ["Si", 0.1223, 0.375, 0.2156], ["Ge", 0.3778, 0.125, 0.2156], ["Si", 0.1223, 0.875, 0.2156], ["Ge", 0.3778, 0.625, 0.2156], ["Si", 0.6223, 0.375, 0.2156], ["Ge", 0.8778, 0.125, 0.2156], ["Si", 0.6223, 0.875, 0.2156], ["Ge", 0.8778, 0.625, 0.2156], ["Si", 0.0027, 0.25, 0.1725], ["Ge", 0.2472, 0.0, 0.1725], ["Si", 0.0027, 0.75, 0.1725], ["Ge", 0.2472, 0.5, 0.1725], ["Si", 0.5027, 0.25, 0.1725], ["Ge", 0.7472, 0.0, 0.1725], ["Si", 0.5027, 0.75, 0.1725], ["Ge", 0.7472, 0.5, 0.1725], ["Si", 0.1223, 0.125, 0.1294], ["Ge", 0.3778, 0.375, 0.1294], ["Si", 0.1223, 0.625, 0.1294], ["Ge", 0.3778, 0.875, 0.1294], ["Si", 0.6223, 0.125, 0.1294], ["Ge", 0.8778, 0.375, 0.1294], ["Si", 0.6223, 0.625, 0.1294], ["Ge", 0.8778, 0.875, 0.1294], ["Si", 0.0049, 0.9982, 0.084], ["Ge", 0.2447, 0.25, 0.0846], ["Si", 0.9987, 0.5069, 0.0852], ["Ge", 0.2459, 0.7507, 0.0841], ["Si", 0.4967, 0.0045, 0.0881], ["Ge", 0.7511, 0.2416, 0.0882], ["Si", 0.5023, 0.4984, 0.0876], ["Ge", 0.7496, 0.7499, 0.0853], ["Si", 0.1207, 0.382, 0.0426], ["Ge", 0.3754, 0.122, 0.0418], ["Si", 0.1173, 0.8725, 0.0372], ["Ge", 0.3857, 0.6241, 0.0432], ["Si", 0.6205, 0.3645, 0.0499], ["Ge", 0.8909, 0.1327, 0.0406], ["Si", 0.6165, 0.8793, 0.047], ["Ge", 0.8736, 0.6278, 0.0384], ["Si", 0.9811, 0.2891, 0.9989], ["Ge", 0.2743, 0.9744, 0.9941], ["Si", 0.0163, 0.7288, 0.9937], ["Ge", 0.2354, 0.5237, 0.9993], ["Si", 0.5138, 0.2392, 0.0046], ["Ge", 0.7143, 0.0398, 0.011], ["Si", 0.4887, 0.7707, 0.0036], ["Ge", 0.7497, 0.4706, 0.0052], ["O", 0.8209, 0.3761, 0.5393], ["Al", 0.168, 0.0103, 0.6793], ["Al", 0.2515, 0.5978, 0.8036], ["O", 0.4044, 0.8291, 0.7247], ["N", 0.2164, 0.5251, 0.8563], ["Al", 0.6407, 0.8766, 0.8425], ["Al", 0.6421, 0.9321, 0.6239], ["O", 0.5718, 0.5352, 0.4631], ["O", 0.043, 0.3454, 0.5333], ["O", 0.3403, 0.0039, 0.7743], ["O", 0.5671, 0.7238, 0.9663], ["O", 0.6522, 0.2938, 0.6748], ["O", 0.9586, 0.8357, 0.7792], ["Al", 0.9286, 0.4254, 0.503], ["Al", 0.4869, 0.4851, 0.8359], ["Al", 0.0287, 0.2812, 0.6626], ["Al", 0.4235, 0.1002, 0.6404], ["Al", 0.7208, 0.3734, 0.7966], ["O", 0.5855, 0.7737, 0.4953], ["Al", 0.3254, 0.8278, 0.6268], ["Al", 0.1838, 0.2636, 0.5313], ["N", 0.3929, 0.3557, 0.8166], ["O", 0.382, 0.3833, 0.4465], ["Al", 0.8478, 0.8447, 0.8187], ["N", 0.5465, 0.9967, 0.4862], ["N", 0.8749, 0.3732, 0.4497], ["Al", 0.6711, 0.415, 0.5571], ["Al", 0.1092, 0.1902, 0.7874], ["O", 0.7942, 0.5214, 0.6741], ["Al", 0.3136, 0.28, 0.6733], ["N", 0.1317, 0.9107, 0.7261], ["O", 0.509, 0.4344, 0.5809], ["O", 0.8991, 0.2947, 0.6954], ["O", 0.9229, 0.6271, 0.873], ["Al", 0.2464, 0.3613, 0.8475], ["O", 0.9928, 0.9339, 0.5747], ["Al", 0.2844, 0.7272, 0.5328], ["O", 0.3743, 0.8485, 0.4381], ["O", 0.5093, 0.8607, 0.8105], ["N", 0.3056, 0.1052, 0.6825], ["N", 0.0406, 0.1004, 0.6509], ["Al", 0.4015, 0.9756, 0.8234], ["O", 0.1583, 0.7432, 0.9031], ["Al", 0.8968, 0.0001, 0.6639], ["O", 0.249, 0.2094, 0.764], ["Al", 0.0197, 0.5049, 0.8462], ["Al", 0.6653, 0.8951, 0.5238], ["Al", 0.7594, 0.1388, 0.8223], ["O", 0.6397, 0.2451, 0.8295], ["N", 0.4225, 0.2626, 0.6269], ["N", 0.2631, 0.267, 0.8975], ["O", 0.9511, 0.8805, 0.8657], ["Al", 0.0797, 0.6124, 0.503], ["Al", 0.9069, 0.8284, 0.607], ["O", 0.4458, 0.7355, 0.6464], ["Al", 0.0653, 0.7169, 0.7699], ["Al", 0.7955, 0.3617, 0.6568], ["Al", 0.2781, 0.8683, 0.7508], ["O", 0.7048, 0.3761, 0.6094], ["Al", 0.2724, 0.0919, 0.8883], ["N", 0.7179, 0.7328, 0.8201], ["O", 0.2765, 0.9857, 0.9363], ["O", 0.0138, 0.3785, 0.8896], ["O", 0.955, 0.0027, 0.4855], ["Al", 0.4916, 0.2582, 0.8499], ["O", 0.0534, 0.2335, 0.9608], ["Al", 0.5177, 0.7734, 0.6962], ["O", 0.7527, 0.3629, 0.9045], ["O", 0.0651, 0.0462, 0.8114], ["Al", 0.5525, 0.7267, 0.9126], ["N", 0.8031, 0.0519, 0.7063], ["Al", 0.3719, 0.1288, 0.7359], ["O", 0.7344, 0.0439, 0.5304], ["Al", 0.2847, 0.8459, 0.9042], ["O", 0.2884, 0.94, 0.861], ["Al", 0.555, 0.6217, 0.5088], ["Al", 0.7573, 0.5924, 0.8503], ["N", 0.6572, 0.1746, 0.4553], ["O", 0.4221, 0.1124, 0.855], ["O", 0.8806, 0.1705, 0.8601], ["O", 0.431, 0.3025, 0.9709], ["O", 0.6802, 0.5734, 0.5391], ["Al", 0.4557, 0.8621, 0.4829], ["O", 0.4347, 0.6173, 0.8096], ["N", 0.1786, 0.7327, 0.4859], ["O", 0.2961, 0.5946, 0.6883], ["O", 0.5789, 0.065, 0.6458], ["O", 0.3629, 0.8729, 0.5272], ["Al", 0.1744, 0.6144, 0.601], ["O", 0.1155, 0.313, 0.8206], ["O", 0.6488, 0.6072, 0.8946], ["O", 0.6165, 0.143, 0.9863], ["Al", 0.8662, 0.1826, 0.7319], ["O", 0.5937, 0.2901, 0.5334], ["O", 0.5381, 0.5063, 0.6655], ["Al", 0.0261, 0.9775, 0.7621], ["O", 0.1529, 0.5805, 0.5492], ["Al", 0.8157, 0.664, 0.5453], ["Al", 0.1799, 0.5204, 0.71], ["Al", 0.643, 0.0332, 0.6979], ["Al", 0.4385, 0.9715, 0.5605], ["O", 0.9617, 0.8492, 0.6604], ["O", 0.6432, 0.4936, 0.8251], ["N", 0.8686, 0.6734, 0.5978], ["O", 0.8072, 0.2329, 0.7799], ["O", 0.4727, 0.12, 0.5511], ["N", 0.9475, 0.3815, 0.6236], ["Al", 0.3687, 0.4924, 0.5598], ["O", 0.5858, 0.8642, 0.892], ["Al", 0.2569, 0.6097, 0.9023], ["N", 0.7557, 0.9798, 0.8228], ["Al", 0.9934, 0.7543, 0.8976], ["Al", 0.0558, 0.0783, 0.5922], ["O", 0.872, 0.377, 0.9866], ["N", 0.403, 0.6167, 0.5267], ["Al", 0.6342, 0.454, 0.9149], ["O", 0.593, 0.6697, 0.7321], ["Al", 0.6553, 0.5296, 0.7071], ["O", 0.0569, 0.5948, 0.8027], ["Al", 0.5621, 0.7086, 0.7887], ["O", 0.3084, 0.5289, 0.6101], ["O", 0.3725, 0.8481, 0.9889], ["O", 0.1748, 0.1483, 0.568], ["Al", 0.9162, 0.5572, 0.6337], ["Al", 0.8693, 0.3286, 0.874], ["O", 0.6379, 0.4832, 0.9682], ["O", 0.1997, 0.8627, 0.6553], ["Al", 0.559, 0.3683, 0.6342], ["N", 0.4929, 0.3994, 0.8892], ["O", 0.2399, 0.4867, 0.7612], ["Al", 0.9298, 0.3077, 0.572], ["O", 0.2843, 0.4988, 0.9446], ["O", 0.7984, 0.9469, 0.6206], ["O", 0.077, 0.6509, 0.7198], ["O", 0.3187, 0.3452, 0.5447], ["Al", 0.3269, 0.3522, 0.7645], ["O", 0.2043, 0.2214, 0.4787], ["O", 0.6253, 0.8751, 0.6778], ["Al", 0.0999, 0.2553, 0.9097], ["O", 0.9585, 0.7744, 0.9509], ["O", 0.014, 0.1361, 0.7462], ["O", 0.922, 0.5903, 0.5118], ["O", 0.5457, 0.1192, 0.7312], ["O", 0.8043, 0.8217, 0.5308], ["O", 0.0714, 0.6259, 0.6426], ["O", 0.1242, 0.632, 0.9842], ["O", 0.8587, 0.4387, 0.8312], ["O", 0.0671, 0.4923, 0.4659], ["O", 0.9274, 0.1482, 0.5675], ["Al", 0.6125, 0.142, 0.5142], ["Al", 0.0877, 0.7678, 0.6799], ["Al", 0.8894, 0.0089, 0.5373], ["O", 0.25, 0.7521, 0.5872], ["Al", 0.4509, 0.2734, 0.5667], ["Al", 0.5711, 0.2868, 0.722], ["O", 0.3835, 0.7157, 0.9056], ["O", 0.3778, 0.9698, 0.6108], ["O", 0.5816, 0.8995, 0.5735], ["O", 0.2221, 0.7486, 0.7842], ["Al", 0.3714, 0.3644, 0.926], ["N", 0.409, 0.307, 0.7191], ["Al", 0.9862, 0.0416, 0.8593], ["N", 0.6548, 0.4102, 0.7465], ["O", 0.1031, 0.102, 0.8902], ["O", 0.1656, 0.3609, 0.6825], ["Al", 0.4025, 0.5798, 0.6513]]}, "definitions": "The barrier for holes is the channel's valence edge less the insulator's, and that for electrons is the insulator's conduction edge less the channel's. By our own rule, the glass's valence edge passes over one filled level for every 20 anions, which in oxides usually puts it 0.2 to 0.7 eV under the highest, and with nitrogen can put it further. Its conduction edge passes over up to as many empty levels that are spread over fewer than ten atoms.", "run_times": ["r²SCAN and HSE06 on the channel's crystal in our DFT code (8 atoms): 40 s on 16 vCPUs (AMD EPYC).", "melt, quench and vibrations of the glass with PET-MAD, 6 runs (130 atoms): 1,934 to 3,005 s each on 4 vCPUs (AMD EPYC).", "r²SCAN relaxation of the glass in our DFT code, 6 runs (130 atoms): 76 to 394 s each on 16 vCPUs (AMD EPYC, Intel Xeon).", "levels of the glass in our DFT code, once with HSE06 and twice with dielectric-dependent PBE0, 6 runs (130 atoms): 138 to 437 s each on 16 vCPUs (AMD EPYC, Intel Xeon).", "melt and quench of the insulator on the channel with PET-MAD, 10 runs (254 atoms): 890 to 4,679 s each on 16 vCPUs (AMD EPYC, Intel Xeon).", "r²SCAN relaxation of the stack in our DFT code, 10 runs (254 atoms): 188 to 488 s each on 16 vCPUs (Intel Xeon)."]}